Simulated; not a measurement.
{"formula": "NbP3O9", "space_group": "Cc", "property": "relaxed structure and formation energy", "method": {"name": "r²SCAN", "program": "dft", "known_error": "On oxides and halides in our tests, it missed measured formation enthalpies by 0.07 eV per atom and volumes by 1% on average. Its competing phases and elements may have used any of our builds. Put on one zero, their energies agreed within 0.13 meV per atom in nine of ten, but about one magnetic run in fifty ended in another state."}, "notes": ["The hull is built from a list of measured and predicted phases of these elements, in the same method. Most of those were relaxed by a learned potential and then loosely by DFT, which in a few left the potential's cell as it was.", "In our tests the cohesive energies of 22 transition metals missed by 0.4 eV per atom on average, and a compound carries its elements' errors in proportion.", "A label such as P1 counts that element's sites, in the structure's order.", "The formation energy is relative to bcc Nb, black P (measured enthalpies usually start from red P or else from white P, which lies higher) and O₂ molecules.", "Our list of phases has no other structure of this formula, so none was compared.", "r²SCAN can choose the wrong magnetic order, or give one to a crystal that really has none."], "caution": "Some of these results are doubtful; see the notes after them.", "values": {"formation_energy_eV_per_atom": -2.305, "energy_above_hull_meV_per_atom": 76, "cohesive_energy_eV_per_atom": 5.55, "band_gap_eV": 0.65, "gap_is_direct": true, "least_direct_gap_eV": 0.65, "density_g_per_cm3": 3.1, "volume_Å3_per_atom": 13.57, "magnetic_order": "ferromagnetic", "kind_of_order_is_decided_in_this_method": false, "net_moment_μB_per_formula_unit": 2.0, "dimensions_of_bonding": 3, "is_polar": true, "nearest_neighbours_Å": {"P–O": 1.48, "Nb–O": 2.11}, "neighbours": {"Nb": "6 O at 2.11 to 2.19 Å [NbO₆ octahedron, angles 84 to 99°]", "P1, P2 and P3": "4 O at 1.48 to 1.60 Å", "O1, O2, O3, O7, O8 and O9": "1 P at 1.48 to 1.50 Å and 1 Nb at 2.11 to 2.19 Å (P–O–Nb 139 to 149°)", "O4, O5 and O6": "2 P at 1.58 to 1.60 Å (141 to 152° apart)"}, "lowest_mixture_of_other_formulas": [{"formula": "Nb2(PO4)3", "space_group": "R-3c", "share_of_atoms": 0.654, "formation_energy_eV_per_atom": -2.595, "structure_is_from": "the Materials Project"}, {"formula": "P2O5", "space_group": "Pnma", "share_of_atoms": 0.323, "formation_energy_eV_per_atom": -2.118, "structure_is_from": "the Materials Project"}, {"formula": "P", "share_of_atoms": 0.023}], "energy_above_that_mixture_meV_per_atom": 76}, "structure": {"cell": {"a": 13.776, "b": 6.635, "c": 9.736, "beta": 127.55}, "sites": [["Nb", "4a", 0, 0.2377, 0], ["P", "4a", 0.1443, 0.4126, 0.8256], ["P", "4a", 0.2569, 0.0681, 0.7661], ["P", "4a", 0.3553, 0.3983, 0.6715], ["O", "4a", 0.045, 0.339, 0.8303], ["O", "4a", 0.1085, 0.479, 0.1658], ["O", "4a", 0.1398, 0.0159, 0.1109], ["O", "4a", 0.2347, 0.2325, 0.863], ["O", "4a", 0.2323, 0.4437, 0.4853], ["O", "4a", 0.3239, 0.1809, 0.7022], ["O", "4a", 0.346, 0.0771, 0.4025], ["O", "4a", 0.3697, 0.462, 0.3032], ["O", "4a", 0.461, 0.3802, 0.668]], "relaxed_in": "r²SCAN", "before_relaxation": {"source": "a calculated one from the Alexandria database", "space_group": "Cc", "cell": {"a": 13.928, "b": 6.749, "c": 9.936, "beta": 127.16}, "sites": [["Nb", "4a", 0, 0.2405, 0], ["P", "4a", 0.1454, 0.408, 0.8296], ["P", "4a", 0.2556, 0.0688, 0.7639], ["P", "4a", 0.3542, 0.3976, 0.6697], ["O", "4a", 0.0488, 0.3295, 0.839], ["O", "4a", 0.1072, 0.4797, 0.174], ["O", "4a", 0.1388, 0.0198, 0.1184], ["O", "4a", 0.2344, 0.2302, 0.8617], ["O", "4a", 0.2336, 0.4563, 0.4902], ["O", "4a", 0.3132, 0.1843, 0.6883], ["O", "4a", 0.3505, 0.0677, 0.3978], ["O", "4a", 0.3764, 0.4677, 0.3058], ["O", "4a", 0.4566, 0.3673, 0.6602]]}}, "notes_on_the_results": {"notes": ["DFT reaches this structure both by itself and after a learned potential has taken the relaxation's first steps. No distortion of lower symmetry was looked for, except any that an order of spins or orbitals brings, so the crystal may be unstable against one.", "Through its 6 O, Nb shares corners with 6 P. Through its 4 O, each P shares corners with 2 Nb and 2 P (P–O–P 141 to 152°).", "The magnetic order is undecided, since the lowest states are too close to rank with confidence.", "The gap depends on the order: in r²SCAN and on the same k-points, another state, with opposed spins and no net moment, has a gap that is 0.08 eV wider.", "The band gap is direct, at the zone-boundary point k = (1, 0, 0). Both edges of the gap belong to the majority spin. Here k is in the reciprocal axes of the conventional cell.", "Without a U, the gap in r²SCAN of a compound with moments on an open d shell can be several times too narrow."]}, "run_times": {"relaxation_and_ground_state": ["The learned potential PET-MAD, first guess at the structure, which DFT may not use (26 atoms): 21 s on 4 vCPUs (AMD EPYC).", "r²SCAN single point, 21 runs: from 9 s (26 atoms, 60 k-points, light settings) to 2.0 min (52 atoms, 72 k-points, spin-polarised) on 16 vCPUs (AMD EPYC), summing to 13 min.", "r²SCAN relaxation, 2 runs (26 atoms, spin-polarised): 54 s (30 k-points, 14 steps) and 83 s (60 k-points, 12 steps) on 16 vCPUs (AMD EPYC).", "r²SCAN single point with band energies, 2 runs (26 atoms, 144 k-points, spin-polarised): 47 s (bands at 22 k-points) and 85 s (bands at 115 k-points) on 16 vCPUs (AMD EPYC).", "Together these used 4.7 vCPU-hours."]}}